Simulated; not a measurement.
{"formula": "VNi4Pt", "space_group": "P2_1/m", "property": "Bader charges", "method": {"name": "r²SCAN, with Bader's analysis of the density", "program": "our DFT code", "known_error": "In our tests on over 100 crystals, our DFT code's and VASP's mean charges of an element differed by 0.01 e in the median, and by about 0.3 e at most, in perchlorates, where our DFT code's match a calculation with all the electrons."}, "notes": ["Sites are numbered by element in the order of the structure's list, and are given only where an element's atoms differ by 0.05 e or more.", "A Bader charge is not an oxidation state: in a salt it's usually smaller, and in an alloy it also counts how the atoms share the space.", "Our own script averages the atoms' charges, and gives any maximum of the density on a bond between two like atoms of a non-metal or metalloid to those atoms.", "Electrons between the atoms, as in an electride, count as an atom's unless the density has a maximum there.", "The values leave out spin–orbit coupling.", "The remaining notes are on the crystal's structure and ground state.", "r²SCAN can give a metal moments that are too large, or that the real one lacks, and can choose the wrong order."], "structure": {"cell": {"a": 5.735, "b": 3.545, "c": 7.254, "beta": 108.67}, "sites": [["V", "2e", 0.1752, 0.25, 0.2976], ["Ni", "2e", 0.4861, 0.25, 0.1265], ["Ni", "2e", 0.4994, 0.25, 0.6235], ["Ni", "2e", 0.8257, 0.25, 0.4651], ["Ni", "2e", 0.8333, 0.25, 0.9512], ["Pt", "2e", 0.1675, 0.25, 0.7906]], "relaxed_in": "r²SCAN", "starting_structure": "a calculated one from the Alexandria database"}, "values": {"mean_charges_e": {"V": 1.22, "Ni": -0.09, "Pt": -0.85}, "charges_of_unlike_sites_e": {"Ni1": 0.03, "Ni2": -0.23, "Ni3": -0.1, "Ni4": -0.07}, "mean_basin_volumes_Å3": {"V": 9.0, "Ni": 11.0, "Pt": 17.0}}, "ground_state": {"method": "r²SCAN", "program": "our DFT code", "energy_above_hull_meV_per_atom": 54, "magnetic_order": "ferromagnetic"}, "run_times": {"this_property": ["Our DFT code, r²SCAN single point with Bader charges (12 atoms, 672 k-points, spin-polarised): 2.1 min on 16 vCPUs (AMD EPYC)."]}}